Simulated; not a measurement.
{"formula": "RuRhSi2", "space_group": "Cm", "property": "electric field gradients and quadrupole couplings", "method": {"name": "r²SCAN", "program": "dft", "known_error": "In our tests on 74 crystals, 83 quadrupole couplings of various elements lay typically 10% from the measured ones, and within 25% four times in five, though small ones can be far off."}, "notes": ["The gradients are for atoms at rest. Vzz is the tensor's principal value of largest size. A coupling is the size of eQVzz/h, for the isotope's tabulated quadrupole moment Q (Stone, IAEA, INDC(NDS)-0833, 2021). A site's number counts its element's sites in the structure's order."], "caution": "Some of these results are doubtful; see the notes after them.", "structure": {"cell": {"a": 8.74, "b": 2.872, "c": 4.196, "beta": 104.03}, "sites": [["Ru", "2a", 0, 0, 0], ["Rh", "2a", 0.2271, 0, 0.5985], ["Si", "2a", 0.4863, 0, 0.4826], ["Si", "2a", 0.7353, 0, 0.1081]], "relaxed_in": "r²SCAN", "starting_structure": "a calculated one from the Alexandria database"}, "values": {"sites": {"Ru": {"Vzz_1e21_V_per_m2": -4.9, "asymmetry": 0.44, "Vzz_axis": "at 14° to its shortest bond (to Si)", "isotope": "101Ru", "quadrupole_coupling_size_MHz": 54.5, "highest_NQR_line_MHz": 15.8}, "Rh": {"Vzz_1e21_V_per_m2": 5.21, "asymmetry": 0.76}, "Si1": {"Vzz_1e21_V_per_m2": -3.5, "asymmetry": 0.12}, "Si2": {"Vzz_1e21_V_per_m2": -3.43, "asymmetry": 0.03}}}, "ground_state": {"method": "r²SCAN", "program": "dft", "energy_above_hull_meV_per_atom": 81, "magnetic_order": "none"}, "notes_on_the_results": {"notes": ["By Löwdin's projections, Ru's d orbitals hold 7.56 electrons, and dxy + dx²−y² − (dxz + dyz)/2 − dz² is −0.04, with z along the axis of Vzz. These counts move charge from anions to cations, so they compare only between sites with like neighbours, and to about 0.03 electron. A positive imbalance makes Vzz more positive, but uneven p orbitals, which aren't counted, often outweigh it.", "At Rh, Si1 and Si2, a coarser mesh of k-points may change the gradient by up to a quarter, or by 0.04 × 10²¹ V/m² where it is small."]}, "run_times": {"this_property": ["r²SCAN single point with electric field gradients, 2 runs (4 atoms): 27 s (8,100 k-points) and 56 s (21,296 k-points) on 16 vCPUs (AMD EPYC).", "r²SCAN single point (4 atoms, 4,680 k-points): 20 s on 16 vCPUs (AMD EPYC).", "Together these used 27 vCPU-minutes."]}}